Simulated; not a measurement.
{"formula": "C15H12Cl2N2", "space_group": "P-1", "property": "electric field gradients and quadrupole couplings", "method": {"name": "r²SCAN+rVV10", "program": "dft", "known_error": "In our tests on 74 crystals, 83 quadrupole couplings of various elements lay typically 10% from the measured ones, and within 25% four times in five, though small ones can be far off."}, "notes": ["The gradients are for atoms at rest. Vzz is the tensor's principal value of largest size. A coupling is the size of eQVzz/h, for the isotope's tabulated quadrupole moment Q (Stone, IAEA, INDC(NDS)-0833, 2021). A site's number counts its element's sites in the structure's order.", "Our tests had no ²H, and no ¹⁴N in a molecule. Where water or a CH₃, NH₃ or NH₄ group turns, a measured coupling is an average, and can be far smaller.", "The remaining notes are on the crystal's structure and ground state.", "In a crystal of molecules, the gap in r²SCAN+rVV10 was typically 35 to 45% narrower than by G₀W₀ in our tests."], "caution": "Some of these results are doubtful; see the notes after them.", "values": {"sites": {"C1": {"Vzz_1e21_V_per_m2": 2.44, "asymmetry": 0.23}, "C2": {"Vzz_1e21_V_per_m2": 2.45, "asymmetry": 0.52}, "C3": {"Vzz_1e21_V_per_m2": 2.35, "asymmetry": 0.21}, "C4": {"Vzz_1e21_V_per_m2": 2.62, "asymmetry": 0.06}, "C5": {"Vzz_1e21_V_per_m2": 2.55, "asymmetry": 0.28}, "C6": {"Vzz_1e21_V_per_m2": -3.43, "asymmetry": 0.91}, "C7": {"Vzz_1e21_V_per_m2": 2.24, "asymmetry": 0.16}, "C8": {"Vzz_1e21_V_per_m2": -3.42, "asymmetry": 0.79}, "C9": {"Vzz_1e21_V_per_m2": -2.33, "asymmetry": 0.43}, "C10": {"Vzz_1e21_V_per_m2": -2.39, "asymmetry": 0.44}, "C11": {"Vzz_1e21_V_per_m2": 2.61, "asymmetry": 0.13}, "C12": {"Vzz_1e21_V_per_m2": 2.08, "asymmetry": 0.2}, "C13": {"Vzz_1e21_V_per_m2": 2.44, "asymmetry": 0.19}, "C14": {"Vzz_1e21_V_per_m2": -2.64, "asymmetry": 0.83}, "C15": {"Vzz_1e21_V_per_m2": 2.4, "asymmetry": 0.52}, "H1": {"Vzz_1e21_V_per_m2": 2.66, "asymmetry": 0.05, "isotope": "2H", "quadrupole_coupling_size_MHz": 0.184, "highest_NQR_line_MHz": 0.14}, "H2": {"Vzz_1e21_V_per_m2": 2.75, "asymmetry": 0.05, "isotope": "2H", "quadrupole_coupling_size_MHz": 0.19, "highest_NQR_line_MHz": 0.145}, "H3": {"Vzz_1e21_V_per_m2": 2.84, "asymmetry": 0.07, "isotope": "2H", "quadrupole_coupling_size_MHz": 0.196, "highest_NQR_line_MHz": 0.151}, "H4": {"Vzz_1e21_V_per_m2": 2.84, "asymmetry": 0.07, "isotope": "2H", "quadrupole_coupling_size_MHz": 0.196, "highest_NQR_line_MHz": 0.151}, "H5": {"Vzz_1e21_V_per_m2": 2.69, "asymmetry": 0.06, "isotope": "2H", "quadrupole_coupling_size_MHz": 0.186, "highest_NQR_line_MHz": 0.142}, "H6": {"Vzz_1e21_V_per_m2": 2.84, "asymmetry": 0.08, "isotope": "2H", "quadrupole_coupling_size_MHz": 0.196, "highest_NQR_line_MHz": 0.151}, "H7": {"Vzz_1e21_V_per_m2": 2.65, "asymmetry": 0.06, "isotope": "2H", "quadrupole_coupling_size_MHz": 0.183, "highest_NQR_line_MHz": 0.14}, "H8": {"Vzz_1e21_V_per_m2": 2.85, "asymmetry": 0.06, "isotope": "2H", "quadrupole_coupling_size_MHz": 0.197, "highest_NQR_line_MHz": 0.151}, "H9": {"Vzz_1e21_V_per_m2": 2.95, "asymmetry": 0.08, "isotope": "2H", "quadrupole_coupling_size_MHz": 0.204, "highest_NQR_line_MHz": 0.157}, "H10": {"Vzz_1e21_V_per_m2": 2.66, "asymmetry": 0.04, "isotope": "2H", "quadrupole_coupling_size_MHz": 0.184, "highest_NQR_line_MHz": 0.14}, "H11": {"Vzz_1e21_V_per_m2": 2.7, "asymmetry": 0.08, "isotope": "2H", "quadrupole_coupling_size_MHz": 0.187, "highest_NQR_line_MHz": 0.144}, "H12": {"Vzz_1e21_V_per_m2": 2.65, "asymmetry": 0.05, "isotope": "2H", "quadrupole_coupling_size_MHz": 0.183, "highest_NQR_line_MHz": 0.14}, "N1": {"Vzz_1e21_V_per_m2": -10.5, "asymmetry": 0.12, "isotope": "14N", "quadrupole_coupling_size_MHz": 5.19, "highest_NQR_line_MHz": 4.04}, "N2": {"Vzz_1e21_V_per_m2": -10.7, "asymmetry": 0.1, "isotope": "14N", "quadrupole_coupling_size_MHz": 5.27, "highest_NQR_line_MHz": 4.09}, "Cl1": {"Vzz_1e21_V_per_m2": 34.9, "asymmetry": 0.08, "Vzz_axis": "towards a neighbouring C", "isotope": "35Cl", "quadrupole_coupling_size_MHz": 69.0, "highest_NQR_line_MHz": 34.5}, "Cl2": {"Vzz_1e21_V_per_m2": 34.3, "asymmetry": 0.1, "Vzz_axis": "towards a neighbouring C", "isotope": "35Cl", "quadrupole_coupling_size_MHz": 67.7, "highest_NQR_line_MHz": 33.9}}}, "structure": {"cell": {"a": 6.19, "b": 10.031, "c": 10.618, "alpha": 83.29, "beta": 77.44, "gamma": 80.1}, "sites": [["C", "2i", 0.0192, 0.2986, 0.3819], ["C", "2i", 0.033, 0.0421, 0.7465], ["C", "2i", 0.0466, 0.1337, 0.8471], ["C", "2i", 0.0416, 0.185, 0.4686], ["C", "2i", 0.0609, 0.3202, 0.0213], ["C", "2i", 0.1324, 0.7354, 0.9726], ["C", "2i", 0.1411, 0.8286, 0.0574], ["C", "2i", 0.1567, 0.3962, 0.3751], ["C", "2i", 0.1953, 0.1692, 0.55], ["C", "2i", 0.243, 0.1883, 0.8405], ["C", "2i", 0.2477, 0.2811, 0.9278], ["C", "2i", 0.3096, 0.3824, 0.4551], ["C", "2i", 0.3272, 0.2707, 0.5453], ["C", "2i", 0.4263, 0.0335, 0.6828], ["C", "2i", 0.4759, 0.2646, 0.6422], ["H", "2i", 0.0376, 0.9365, 0.7875], ["H", "2i", 0.0613, 0.8932, 0.5285], ["H", "2i", 0.0645, 0.3935, 0.0877], ["H", "2i", 0.102, 0.6895, 0.68], ["H", "2i", 0.1263, 0.9279, 0.2851], ["H", "2i", 0.295, 0.8684, 0.0533], ["H", "2i", 0.3473, 0.7485, 0.4055], ["H", "2i", 0.3996, 0.3241, 0.921], ["H", "2i", 0.4106, 0.4617, 0.4495], ["H", "2i", 0.4325, 0.9444, 0.7521], ["H", "2i", 0.4411, 0.3603, 0.6876], ["H", "2i", 0.4305, 0.9807, 0.3976], ["N", "2i", 0.2193, 0.0483, 0.6342], ["N", "2i", 0.4385, 0.1539, 0.7443], ["Cl", "2i", 0.1344, 0.5398, 0.2672], ["Cl", "2i", 0.371, 0.6823, 0.8579]], "relaxed_in": "r²SCAN+rVV10", "starting_structure": "a measured one from the Crystallography Open Database"}, "ground_state": {"method": "r²SCAN+rVV10", "program": "dft", "energy_above_hull_meV_per_atom": 295, "magnetic_order": "none"}, "notes_on_the_results": {"notes": ["By Löwdin's projections, Cl1's p orbital along the axis of Vzz holds 1.27 electrons, and the two across it 1.94 each on average; Cl2's p orbital along the axis of Vzz holds 1.28 electrons, and the two across it 1.94 each on average. These counts move charge from anions to cations, so they compare only between sites with like neighbours, and to about 0.03 electron. In our tests such counts followed large changes of a gradient, but not always those of about 10%.", "Where the asymmetry is near 1, Vzz's sign and axis say little."]}, "run_times": {"this_property": ["r²SCAN+rVV10 single point with electric field gradients (62 atoms, 72 k-points): 16 s on 16 vCPUs (AMD EPYC).", "r²SCAN+rVV10 single point (62 atoms, 72 k-points): 27 s on 16 vCPUs (AMD EPYC).", "Together these used 11 vCPU-minutes."]}}